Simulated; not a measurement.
{"formula": "SrLa2Au6", "space_group": "P6/mmm", "property": "plasma frequency and Fermi velocity", "method": {"name": "r²SCAN", "program": "The DFT code and BoltzTraP2 26.3.1", "known_error": "In our tests on 28 metals, its plasma frequencies missed the measured ones by 13% in the median and were mostly too high, most of all in the magnets Fe and FeSn, at 1.7 and 2.6 times the measured."}, "notes": ["BoltzTraP2 interpolated the bands from 1300 irreducible k-points. The sums over the Fermi surface are at 300 K, without spin–orbit coupling. The plasma frequency is Drude's, unscreened. All electrons are taken to have one mean free path λ, which isn't calculated. Correlations that make electrons heavier are left out."], "structure": {"cell": {"a": 8.256, "c": 3.742}, "sites": [["Sr", "1a", 0, 0, 0], ["La", "2c", "1/3", "2/3", 0], ["Au", "6k", 0.3336, 0, 0.5]], "relaxed_in": "r²SCAN", "starting_structure": "a calculated one from the Alexandria database"}, "values": {"plasma_frequency_eV": 4.47, "rms_fermi_velocity_1e5_m_per_s": 5.56, "resistivity_times_mean_free_path_1e-16_ohm_m2": 15.0, "lowest_plasma_frequency_eV": 3.53, "highest_plasma_frequency_eV": 4.87, "resistivity_times_mean_free_path_along_best_axis_1e-16_ohm_m2": 13.3, "resistivity_times_mean_free_path_along_worst_axis_1e-16_ohm_m2": 20.2}, "ground_state": {"method": "r²SCAN", "program": "dft", "energy_above_hull_meV_per_atom": 12, "magnetic_order": "none"}, "notes_on_the_results": {"notes": ["The plasma frequency is 4.87 eV in the ab plane and 3.53 along c, with a root mean square of 4.47. On their own k-mesh, these sums have 0.61 states per eV and atom at the Fermi level.", "The resistivity times λ is 13.3 × 10⁻¹⁶ Ω m² in the ab plane and 20.2 along c, with a harmonic mean of 15.0."]}, "run_times": {"this_property": ["r²SCAN single point with band energies (9 atoms, 275 k-points, bands at 49 k-points): 22 s on 4 vCPUs (AMD EPYC).", "r²SCAN single point with band energies, 9 runs (9 atoms, 275 k-points): from 11 s (bands at 100 k-points) to 20 s (bands at 650 k-points) on 16 vCPUs (AMD EPYC), summing to 2.5 min.", "BoltzTraP2, band interpolation and Boltzmann transport, 5 runs (9 atoms, 7 bands): from 6 s (100 irreducible k-points) to 21 s (1,300 irreducible k-points) on 4 vCPUs (Intel Xeon), summing to 52 s.", "Together these used 46 vCPU-minutes."]}}